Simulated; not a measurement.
{"formula": "BaHfGe2O7", "space_group": "C2", "property": "band gap under pressure", "method": {"name": "r²SCAN, from cells of slightly less and more volume with the shape and atoms relaxed, at 0 K", "program": "dft", "known_error": "In our tests of r²SCAN on nine mostly stiff crystals without moments, the gap's dE/d ln V was on average 1.0 eV from the measured one and its dE/dP 7 meV per GPa, though a soft crystal's error per GPa can be many times that."}, "notes": ["The slopes leave out spin–orbit coupling, which can change them.", "The remaining notes are on the crystal's structure and ground state.", "The gap in r²SCAN is typically 20 to 30% too narrow, by our tests."], "caution": "Some of these results are doubtful; see the notes after them.", "structure": {"cell": {"a": 7.376, "b": 8.92, "c": 4.867, "beta": 99.07}, "sites": [["Ba", "2a", 0, 0, 0], ["Hf", "2a", 0, 0.5867, 0], ["Ge", "4c", 0.2142, 0.2646, 0.4328], ["O", "2b", 0, 0.1857, 0.5], ["O", "4c", 0.1346, 0.7647, 0.2578], ["O", "4c", 0.1658, 0.4292, 0.2378], ["O", "4c", 0.2045, 0.6263, 0.7727]], "relaxed_in": "r²SCAN", "starting_structure": "a calculated one from the Alexandria database"}, "values": {"gap_slope_with_pressure_meV_per_GPa": 22.7, "gap_slope_with_log_volume_eV": -2.35, "least_direct_gap_slope_with_log_volume_eV": null, "hydrostatic_bulk_modulus_GPa": 104}, "ground_state": {"method": "r²SCAN", "program": "dft", "energy_above_hull_meV_per_atom": 49, "band_gap_eV": 4.36, "band_gap_with_spin_orbit_eV": 4.35, "magnetic_order": "none"}, "notes_on_the_results": {"notes": ["With 2% less and more volume (steps of 0.02 in ln V), and the shape and atoms relaxed, the pressure changes by +2.02 and −2.14 GPa, which is a bulk modulus of 104 GPa. Each 1% of volume changes a by 0.20%, b by 0.68% and c by 0.18%, and the angles too.", "The r²SCAN gap changes by +46 meV when squeezed and by −48 meV when stretched, so dE/d ln V is −2.35 eV and dE/dP is 22.7 meV per GPa.", "The least direct gap changes by +76 meV when squeezed and by −95 meV when stretched. Those make no single slope. The squeezed side alone gives a dE/d ln V of −3.81 eV and the stretched side −4.74, and neither counts as a result."]}, "run_times": {"this_property": ["r²SCAN relaxation in a fixed cell, 9 runs (11 atoms, 288 k-points): from 18 s (3 steps) to 30 s (6 steps) on 16 vCPUs (AMD EPYC), summing to 3.8 min.", "r²SCAN single point with band energies, 3 runs (11 atoms, bands at 66 k-points): from 19 s (64 k-points) to 20 s (60 k-points) on 4 vCPUs (AMD EPYC), summing to 58 s.", "Together these used 65 vCPU-minutes."]}}